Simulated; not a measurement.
{"formula": "La2Ir3Si", "space_group": "R-3m", "property": "orbital make-up of the electronic states", "method": {"name": "r²SCAN, with Löwdin's projections of the states", "program": "our DFT code", "known_error": "In our tests on 61 crystals, our DFT code and VASP agreed within 0.05 eV on a centre and 1 point on a share nine times in ten, but another choice of orbitals often changes a share by 10 to 60% of itself, and typically moves a centre by 0.1 eV, or by 0.3 for an early metal's d and 0.7 for a metal's p."}, "notes": ["Our DFT code projects the states on free atoms' orbitals, made orthogonal by Löwdin's method, and our own script averages over energy, so counts and shares are approximate.", "A shell's centre is the mean energy of the middle 80% of its filled states, over all its element's atoms, and its marks are the means around their 10% and 90% points. Its count includes its share of the bonds, so a formally empty shell has one too.", "Energies are from the Fermi level, and states are counted down to −12 eV, or −17 for La 5d and Si 3p. A shell may have gaps between its marks, so its centre is a mean and needn't be a level. Weight in a distant band can pull a mark far out, and the centre too.", "Densities of states are of both spins, and are converged to about 5%, except beside narrow peaks and in dips. Those at the Fermi level are averaged over about 0.1 eV, so beside a steep edge they take in its tail.", "The rest of the states lies in shells that aren't named, such as most elements' outer s, or in no orbital, as between the atoms. Most metals' empty p shells aren't projected on, so their neighbours' counts and shares take in part of that weight.", "The d shell of La is wide enough to take in part of the neighbours' states, so its weight in the filled states and at the Fermi level can be too high.", "The f shell of La is empty in the free atom, so its count is mixed in from other states, and its weight in the filled states and at the Fermi level depends much on the projection.", "These states are calculated without spin–orbit coupling, which would split Ir 5d."], "structure": {"cell": {"a": 5.688, "c": 12.014}, "sites": [["La", "6c", 0, 0, 0.373], ["Ir", "9d", 0.5, 0, 0.5], ["Si", "3a", 0, 0, 0]], "relaxed_in": "r²SCAN", "starting_structure": "a calculated one from the Alexandria database"}, "values": {"filled_shells": {"La 5d": {"electrons_per_atom": 2.3, "centre_eV": -3.17, "lower_mark_eV": -6.7, "upper_mark_eV": -0.7}, "La 4f": {"electrons_per_atom": 0.3, "centre_eV": -2.15, "lower_mark_eV": -4.4, "upper_mark_eV": -0.4}, "Ir 5d": {"electrons_per_atom": 8.0, "centre_eV": -2.78, "lower_mark_eV": -4.8, "upper_mark_eV": -1.1}, "Si 3p": {"electrons_per_atom": 2.8, "centre_eV": -3.99, "lower_mark_eV": -6.4, "upper_mark_eV": -1.1}}, "states_at_the_fermi_level_per_eV_per_atom": 0.54, "mean_states_per_eV_per_atom_in_ranges_from_the_fermi_level": {"−1.5 to 0 eV": 0.76, "−0.3 to 0 eV": 0.56, "0 to 0.3 eV": 0.5, "0 to 1.5 eV": 0.52}, "shares_at_the_fermi_level_percent": {"Ir 5d": 35, "La 5d": 30, "Si 3p": 9, "La 4f": 6, "the rest": 21}, "states_at_the_fermi_level_per_eV_per_atom_of_its_element": {"La 5d": 0.49, "La 4f": 0.091, "Ir 5d": 0.38, "Si 3p": 0.28}}, "ground_state": {"method": "r²SCAN", "program": "our DFT code", "energy_above_hull_meV_per_atom": 109, "magnetic_order": "none"}, "notes_on_the_results": {"notes": ["Within 1.5 eV of the Fermi level the density of states, per eV and atom and averaged over about 0.1 eV, is highest (1.48) at −1.35 eV. Within 1.5 eV of the Fermi level it is lowest (0.40) at +0.95 eV."]}, "run_times": {"this_property": ["Our DFT code, r²SCAN single point with density of states (6 atoms, 8×8×8 k-mesh, 15×15×15 k-mesh for the density of states): 13 s on 16 vCPUs (AMD EPYC)."]}}